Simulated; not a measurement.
{"formula": "Co5Pt", "space_group": "Cmmm", "property": "orbital make-up of the electronic states", "method": {"name": "r²SCAN, with Löwdin's projections of the states", "program": "our DFT code", "known_error": "In our tests on 61 crystals, our DFT code and VASP agreed within 0.05 eV on a centre and 1 point on a share nine times in ten, but another choice of orbitals often changes a share by 10 to 60% of itself, and typically moves a centre by 0.1 eV, or by 0.3 for an early metal's d and 0.7 for a metal's p."}, "notes": ["Our DFT code projects the states on free atoms' orbitals, made orthogonal by Löwdin's method, and our own script averages over energy, so counts and shares are approximate.", "A shell's centre is the mean energy of the middle 80% of its filled states, over all its element's atoms, and its marks are the means around their 10% and 90% points. Its count includes its share of the bonds, so a formally empty shell has one too.", "Energies are from the Fermi level, and states are counted down to −12 eV. A shell may have gaps between its marks, so its centre is a mean and needn't be a level. Weight in a distant band can pull a mark far out, and the centre too.", "Densities of states are of both spins, and are converged to about 5%, except beside narrow peaks and in dips. Those at the Fermi level are averaged over about 0.1 eV, so beside a steep edge they take in its tail.", "The rest of the states lies in shells that aren't named, such as most elements' outer s, or in no orbital, as between the atoms. Most metals' empty p shells aren't projected on, so their neighbours' counts and shares take in part of that weight.", "These states are calculated without spin–orbit coupling, which would split Pt 5d.", "The remaining notes are on the crystal's structure and ground state.", "r²SCAN puts the magnetic metals Cr, Fe and Co too low in energy beside many of their compounds, so one that has been made can seem unstable, most of all where that element is among its competing phases.", "r²SCAN can give a metal moments that are too large, or that the real one lacks, and can choose the wrong order."], "structure": {"cell": {"a": 3.607, "b": 10.829, "c": 3.608}, "sites": [["Co", "2a", 0, 0, 0], ["Co", "4i", 0, 0.3275, 0], ["Co", "4j", 0, 0.172, 0.5], ["Pt", "2c", 0.5, 0, 0.5]], "relaxed_in": "r²SCAN", "starting_structure": "a calculated one from the Alexandria database"}, "values": {"filled_shells": {"Co 3d": {"electrons_per_atom": 7.7, "centre_eV": -2.91, "lower_mark_eV": -5.2, "upper_mark_eV": -0.9}, "Pt 5d": {"electrons_per_atom": 9.1, "centre_eV": -4.25, "lower_mark_eV": -6.2, "upper_mark_eV": -1.5}}, "states_at_the_fermi_level_per_eV_per_atom": 0.68, "mean_states_per_eV_per_atom_in_ranges_from_the_fermi_level": {"−1.5 to 0 eV": 0.99, "−0.3 to 0 eV": 0.73, "0 to 0.3 eV": 0.73, "0 to 1.5 eV": 1.13}, "shares_at_the_fermi_level_percent": {"Co 3d": 79, "Pt 5d": 8, "the rest": 14}, "states_at_the_fermi_level_per_eV_per_atom_of_its_element": {"Co 3d": 0.64, "Pt 5d": 0.31}}, "ground_state": {"method": "r²SCAN", "program": "our DFT code", "energy_above_hull_meV_per_atom": 37, "magnetic_order": "ferromagnetic"}, "notes_on_the_results": {"notes": ["Within 1.5 eV of the Fermi level the density of states, per eV and atom and averaged over about 0.1 eV, is highest (1.64) at the lower end of that range. Within 1.5 eV of the Fermi level it is lowest (0.68) at the Fermi level."]}, "run_times": {"this_property": ["Our DFT code, r²SCAN single point with density of states (6 atoms, 10×10×10 k-mesh, 6,498-point k-mesh for the density of states, spin-polarised): 71 s on 16 vCPUs (AMD EPYC)."]}}